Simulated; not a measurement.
{"formula": "Ag8GeTe6", "space_group": "P1", "property": "Bader charges", "method": {"name": "r²SCAN+rVV10, with Bader's analysis of the density", "program": "our DFT code", "known_error": "In our tests on over 100 crystals, our DFT code's and VASP's mean charges of an element differed by 0.01 e in the median, and by about 0.3 e at most, in perchlorates, where our DFT code's match a calculation with all the electrons."}, "notes": ["Sites are numbered by element in the order of the structure's list, and are given only where an element's atoms differ by 0.05 e or more.", "A Bader charge is not an oxidation state: in a salt it's usually smaller, and in an alloy it also counts how the atoms share the space.", "Our own script averages the atoms' charges, and gives any maximum of the density on a bond between two like atoms of a non-metal or metalloid to those atoms.", "The values leave out spin–orbit coupling.", "The remaining notes are on the crystal's structure and ground state.", "r²SCAN+rVV10 puts Cu's and Ag's filled d levels too high, so such a compound's gap is typically 0.6 to 1.1 eV too narrow, and can close."], "caution": "The crystal's structure or ground state is in some doubt; see the notes after the results.", "structure": {"cell": {"a": 8.279, "b": 8.101, "c": 8.146, "alpha": 61.36, "beta": 59.11, "gamma": 60.18}, "sites": [["Ag", "1a", 0, 0, 0], ["Ag", "1a", 0.2374, 0.577, 0.1898], ["Ag", "1a", 0.191, 0.0556, 0.1966], ["Ag", "1a", 0.3389, 0.3334, 0.5807], ["Ag", "1a", 0.6003, 0.1093, 0.2827], ["Ag", "1a", 0.4205, 0.8904, 0.8638], ["Ag", "1a", 0.8539, 0.1222, 0.5802], ["Ag", "1a", 0.9506, 0.4316, 0.5761], ["Ge", "1a", 0.7753, 0.5856, 0.1141], ["Te", "1a", 0.155, 0.4516, 0.9784], ["Te", "1a", 0.2351, 0.0495, 0.5925], ["Te", "1a", 0.6507, 0.4659, 0.9713], ["Te", "1a", 0.6274, -0.029, 0.9899], ["Te", "1a", 0.5954, 0.5098, 0.4954], ["Te", "1a", 0.9321, 0.8402, 0.4111]], "relaxed_in": "r²SCAN+rVV10", "starting_structure": "a calculated one from the Materials Project"}, "values": {"mean_charges_e": {"Ag": 0.16, "Ge": 0.46, "Te": -0.3}, "charges_of_unlike_sites_e": {"Te1": -0.33, "Te2": -0.25, "Te3": -0.31, "Te4": -0.33, "Te5": -0.27, "Te6": -0.28}, "mean_basin_volumes_Å3": {"Ag": 21.2, "Ge": 18.8, "Te": 33.3}}, "ground_state": {"method": "r²SCAN+rVV10", "program": "our DFT code", "energy_above_hull_meV_per_atom": 14, "magnetic_order": "none"}, "notes_on_the_results": {"notes": ["The remaining notes are on the crystal's structure and ground state.", "The crystal's relaxation moved far from the starting structure.", "The crystal lies 14 meV per atom above another structure of this formula, one built by analogy with a form of Ag₈GeS₆, in space group Pna2_1.", "The ground state's band edges weren't searched for again with spin–orbit coupling, so its gap with that may be too wide."]}, "run_times": {"this_property": ["Our DFT code, r²SCAN+rVV10 single point with Bader charges (15 atoms, 120 k-points): 51 s on 16 vCPUs (AMD EPYC)."]}}